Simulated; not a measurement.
{"series": "Guests making the same hops into vacancies of amorphous Ti₄₂C₁₇N₄₁, in which only the guest changes", "guest": "Zn", "host": "amorphous Ti₄₂C₁₇N₄₁", "what": "One Zn atom on a site of Ti, hopping into a vacancy of that site's element beside it. A real glass needn't diffuse by vacancies, which can close up, above all when it's warm.", "method": "Plane-wave PAW DFT in our DFT code, in neutral cells at the host's own lattice, with a Gaussian smearing of 0.1 eV and no vibrational terms. r²SCAN relaxed the atoms to about 0.025 eV/Å, and ran climbing-image elastic bands to 0.06, at the one k-point (¼, ¼, ¼) and without the program's default test that a top has only one unstable direction. Its energies are single points with a search for lower electronic states, on a shifted 2×2×2 mesh, with a smooth cutoff centred on 510 eV, and are extrapolated to no smearing. PBEsol and RPBE have the same structures, scaled to the host's volume in that functional, with no relaxation or search of their own, so a very low barrier can come out negative. They start from r²SCAN's state, or for a foreign guest from V to Ni afresh, with a moment on it.", "search": "The learned potential PET-MAD-S 1.6 tried 24 random vacancies, each with up to three of its nearest like atoms. 22 stayed open at both ends of a hop with a barrier, and each took its easiest such hop. r²SCAN ran 12 of them for the host's own atom, and these are among those that it confirmed. So they aren't a fair sample of all its sites, and probably favour that atom over a guest. A guest starts from that atom's band. The potential also relaxed three bowed paths for it, and r²SCAN ran the lowest that went another way, if that was about as low. Other neighbours' hops, and the vacancy's way back round the guest, weren't tried.", "definitions": "The substitution energy is that of exchanging a host atom for the guest, with both elements as reservoirs. It and the binding count from any lower state to which the host relaxed once its atom was put back (host_settled_by_eV). A vacancy's formation energy is against its own element too. The binding is positive where the guest makes the vacancy cheaper to form. The barrier is the path's top over its start. The activation over the host's own atom is the guest's barrier, less that atom's on the same hop and less the binding. An element's reference is its crystal, relaxed in each functional: hexagonal close-packed Zn; hexagonal close-packed Ti. A rate is (kT/h) exp(−barrier/kT), with that prefactor assumed, for a guest that is already at the start. It ignores the hop back, and so is no rate of diffusion. Neighbours lie within 0.45 Å of the sum of the two covalent radii. Charges and volumes are Bader's, and are null where the program warned of unstable basins at or beside the guest, and for Be, whose charges proved erratic. Moments are Hirshfeld's, and in a host that is otherwise no magnet a small one on the cell alone may be an artefact. atoms_near lists those within 3.6 Å of the guest, by their x, y and z from it in Å. band is at the one k-point, and gives each image's distance of the guest from its start in Å, and its energy in eV. Of the other bands, an unfinished one was usually stopped as too high, so its top is no saddle, and one to no well ends under 0.05 eV below its top. band's_warnings are the program's own codes. estimated_change_at_a_relaxed_volume_eV comes from the pressures and the bulk modulus, and isn't included in any value.", "lab_check": "This sort of host hasn't been checked. In metallic glasses, changes between guests in the main method's mean activation over the host's own atom missed those in measured activation energies of diffusion by 105% of their size.", "known_errors": "Sites differ, and one guest's barriers in one host scatter by a median 60% of their mean. A missed path leaves a barrier too high. Twice as many bowed paths from another seed moved 48 barriers by a mean of 0.000 eV (0.0% of their mean size). Going from the one k-point to the mesh moved 1309 barriers of voids and vacancies by a mean of 0.05 eV (5% of their mean size), and a 3×3×3 mesh then moved 16 voids' barriers by a mean of 0.02 eV (1% of their mean size). VASP's r²SCAN, on the same structures, differed from 23 barriers by a mean of 0.005 eV (0.5% of their mean size). The test of a top's order left 13 voids' barriers unchanged, 12 of them in metallic glasses. Three more, in trial cells of nitrides, gave no comparison, as the repeat found a lower start. No larger cell was tried.", "the_host": {"cells": "3 periodic cells with no surface, chosen from four or five for a low energy and no strong Bragg peak, though so small a cell can be partly ordered or demixed. Learned potentials quenched them from the melt (NEP89, under 1 GPa, at about 100 K/ps; PET-MAD-S 1.6 at about 800 K/ps), with springs to keep hot anions from pairing. The learned PET-MAD-S 1.6 annealed each briefly and kept whichever of 380 or more local disturbances, swaps of unlike atoms among them, lowered it, and r²SCAN relaxed it to about zero stress. Such a glass can still settle further, and a deposited film can be more porous, less pure or crystalline.", "atoms_in_a_cell": {"C": 20, "N": 50, "Ti": 50}, "in_r²SCAN_without_spin": {"density_g_cm3": 4.28, "one_cell's_rough_bulk_modulus_GPa": 150, "states_at_the_Fermi_level_per_eV_and_atom": 0.25, "mean_Bader_charges_e": {"C": -0.75, "N": -1.59, "Ti": 1.89}}}, "over_the_hops": {"on_Ti_sites": {"substitution_energy_eV": {"count": 4, "mean": {"r²SCAN": 3.68, "PBEsol": 3.86, "RPBE": 3.49}, "r²SCAN's_range": [3.46, 3.95], "r²SCAN's_standard_error": 0.11, "methods'_agreement_beyond_0.05_eV": {"on_each_member's_sign": {"agree": 4, "disagree": 0}, "on_each_pair's_order": {"agree": 4, "disagree": 1, "too_close_to_tell": 1}}}, "binding_to_the_vacancy_eV": {"count": 3, "mean": {"r²SCAN": 0.19, "PBEsol": 0.19, "RPBE": 0.22}, "r²SCAN's_range": [-0.02, 0.4], "r²SCAN's_standard_error": 0.12, "methods'_agreement_beyond_0.05_eV": {"on_each_member's_sign": {"agree": 2, "disagree": 0, "too_close_to_tell": 1}, "on_each_pair's_order": {"agree": 3, "disagree": 0}}}, "barrier_eV": {"count": 4, "mean": {"r²SCAN": 0.41, "PBEsol": 0.39, "RPBE": 0.36}, "r²SCAN's_range": [0.21, 0.64], "r²SCAN's_standard_error": 0.11, "methods'_agreement_beyond_0.05_eV": {"on_each_member's_sign": {"agree": 4, "disagree": 0}, "on_each_pair's_order": {"agree": 4, "disagree": 0, "too_close_to_tell": 2}}}, "activation_over_the_host's_own_atom_eV": {"count": 3, "mean": {"PBEsol": -1.3}, "r²SCAN's_range": [-0.83], "r²SCAN's_standard_error": 0.25, "methods'_agreement_beyond_0.05_eV": {"on_each_member's_sign": {"agree": 3, "disagree": 0}, "on_each_pair's_order": {"agree": 2, "disagree": 0, "too_close_to_tell": 1}}}}}, "hops": [{"hop": 1, "cell": 1, "between_sites_of": "Ti", "doubts": ["Some of these results are doubtful; see the notes after them."], "barrier_eV": {"r²SCAN": 0.24, "PBEsol": 0.16, "RPBE": 0.22}, "end_over_start_eV": {"r²SCAN": 0.23, "PBEsol": 0.14, "RPBE": 0.21}, "substitution_energy_eV": {"r²SCAN": 3.78, "PBEsol": 4.02, "RPBE": 3.54}, "binding_to_the_vacancy_eV": {"r²SCAN": -0.02, "PBEsol": 0.09, "RPBE": 0.04}, "activation_over_the_host's_own_atom_eV": {"r²SCAN": -1.44, "PBEsol": -1.58, "RPBE": -1.39}, "barrier_of_the_host's_own_atom_eV": {"r²SCAN": 1.7, "PBEsol": 1.65, "RPBE": 1.57}, "vacancy's_formation_energy_with_no_guest_eV": {"r²SCAN": 4.59, "PBEsol": 5.22, "RPBE": 3.99}, "log10_of_the_hop's_rate_per_s": {"100 °C": {"r²SCAN": 9.6, "PBEsol": 10.7, "RPBE": 9.9, "spread": 1.1}, "400 °C": {"r²SCAN": 11.3, "PBEsol": 11.9, "RPBE": 11.5, "spread": 0.6}}, "in_r²SCAN": {"with_no_vacancy": {"distance_from_the_site_Å": 0.1, "neighbours": {"C": {"count": 1, "shortest_Å": 2.2, "mean_Å": 2.2}, "N": {"count": 3, "shortest_Å": 2.04, "mean_Å": 2.09}, "Ti": {"count": 5, "shortest_Å": 2.59, "mean_Å": 2.78}}, "charge_e": 1.09, "volume_Å³": 10.4, "moment_μB": 0.0}, "at_the_start": {"neighbours": {"C": {"count": 1, "shortest_Å": 2.07, "mean_Å": 2.07}, "N": {"count": 3, "shortest_Å": 1.92, "mean_Å": 2.05}, "Ti": {"count": 4, "shortest_Å": 2.73, "mean_Å": 2.85}}, "charge_e": 1.1, "volume_Å³": 10.9, "moment_μB": 0.0, "cell's_moment_μB": 0.2, "atoms_near": "N -0.87 1.24 1.18; N 1.95 0.54 -0.07; C 0.48 -1.53 1.31; N -1.64 0.48 -1.40; Ti 2.44 -1.10 0.51; Ti -2.38 1.56 0.00; Ti -0.69 -0.50 -2.74; N -0.62 -2.31 -1.65; Ti 0.16 -2.98 -0.04; N 0.97 0.39 -2.81; Ti -0.33 3.03 1.31; Ti 2.54 2.21 0.26; Ti -1.28 -2.02 2.41; N 1.21 3.06 -1.17; N -2.89 -0.75 1.95"}, "at_the_top": {"neighbours": {"C": {"count": 1, "shortest_Å": 1.96, "mean_Å": 1.96}, "N": {"count": 2, "shortest_Å": 1.86, "mean_Å": 1.92}, "Ti": {"count": 4, "shortest_Å": 2.59, "mean_Å": 2.89}}, "charge_e": 1.09, "volume_Å³": 11.1, "moment_μB": 0.0, "atoms_near": "N -1.64 0.85 -0.21; C -0.10 -1.95 0.04; N 1.53 0.14 -1.26; N 0.79 2.29 0.67; Ti 1.86 -1.60 -0.82; C -0.81 0.31 2.70; Ti -1.08 2.67 -0.03; Ti 1.89 1.90 -1.06; N 2.47 -1.40 1.18; Ti -2.67 0.87 1.51; Ti -1.92 -2.41 1.12; Ti 1.01 -2.83 1.61; C 0.10 -0.26 3.43; Ti -3.08 1.15 -1.39; Ti 0.39 2.25 2.74"}, "moving_most_across_the_top": "the guest", "at_the_end": {"neighbours": {"C": {"count": 1, "shortest_Å": 2.01, "mean_Å": 2.01}, "N": {"count": 3, "shortest_Å": 1.92, "mean_Å": 2.12}, "Ti": {"count": 5, "shortest_Å": 2.66, "mean_Å": 2.96}}, "charge_e": 1.11, "volume_Å³": 10.3, "moment_μB": 0.0}, "jump_Å": 1.85, "neighbours_left_behind": 4, "other_atoms_that_moved_over_1_Å": [], "band": [[0.0, 0.0], [0.1, 0.03], [0.4, 0.11], [0.8, 0.17], [1.1, 0.21], [1.5, 0.23], [1.9, 0.22]], "moved_with_spin": false, "rise_in_the_cell's_pressure_from_start_to_top_GPa": -0.02, "estimated_change_at_a_relaxed_volume_eV": {"barrier": 0.0}}, "notes_on_the_results": {"doubts": ["The end lies under 0.05 eV below the top, on the band or in the single points, so the guest may fall straight back."]}}, {"hop": 2, "cell": 2, "between_sites_of": "Ti", "doubts": ["Some of these results are doubtful; see the notes after them."], "barrier_eV": {"r²SCAN": 0.55, "PBEsol": 0.57, "RPBE": 0.32}, "substitution_energy_eV": {"r²SCAN": 3.95, "PBEsol": 4.07, "RPBE": 3.82}, "binding_to_the_vacancy_eV": {"r²SCAN": 0.4, "PBEsol": 0.29, "RPBE": 0.48}, "activation_over_the_host's_own_atom_eV": {"PBEsol": -1.55}, "barrier_of_the_host's_own_atom_eV": {"PBEsol": 1.84, "RPBE": 1.67}, "vacancy's_formation_energy_with_no_guest_eV": {"r²SCAN": 3.32, "PBEsol": 3.8, "RPBE": 2.87}, "log10_of_the_hop's_rate_per_s": {"100 °C": {"r²SCAN": 5.5, "PBEsol": 5.2, "RPBE": 8.5, "spread": 3.3}, "400 °C": {"r²SCAN": 9.0, "PBEsol": 8.9, "RPBE": 10.7, "spread": 1.8}}, "in_r²SCAN": {"with_no_vacancy": {"distance_from_the_site_Å": 0.1, "neighbours": {"C": {"count": 1, "shortest_Å": 2.11, "mean_Å": 2.11}, "N": {"count": 4, "shortest_Å": 1.99, "mean_Å": 2.09}, "Ti": {"count": 7, "shortest_Å": 2.7, "mean_Å": 3.02}}, "charge_e": 1.16, "volume_Å³": 9.1, "moment_μB": 0.0}, "at_the_start": {"neighbours": {"C": {"count": 1, "shortest_Å": 2.04, "mean_Å": 2.04}, "N": {"count": 4, "shortest_Å": 1.97, "mean_Å": 2.11}, "Ti": {"count": 6, "shortest_Å": 2.77, "mean_Å": 3.03}}, "charge_e": 1.2, "volume_Å³": 9.6, "moment_μB": 0.0}, "at_the_top": {"neighbours": {"N": {"count": 4, "shortest_Å": 2.07, "mean_Å": 2.17}, "Ti": {"count": 5, "shortest_Å": 2.85, "mean_Å": 2.96}}, "charge_e": 1.17, "volume_Å³": 10.5, "moment_μB": 0.0, "atoms_near": "N -0.29 -1.04 1.77; N -1.63 -1.31 -0.26; N 1.59 -1.38 -0.51; N 0.71 1.64 -1.52; N 1.72 1.11 1.48; N -2.04 1.53 0.28; Ti 0.40 -2.74 0.69; Ti 2.80 -0.32 0.48; Ti -0.81 2.60 -1.00; Ti -3.00 -0.08 -0.57; C -0.86 -0.58 2.89; Ti 1.97 2.45 -0.04; C -2.04 0.17 -2.64; N -0.01 3.29 0.57; Ti -2.46 -1.85 1.67; Ti 2.24 0.86 -2.56; C -0.78 0.75 3.39"}, "moving_most_across_the_top": "N, 6.5 Å from the guest", "at_the_end": {"neighbours": {"N": {"count": 4, "shortest_Å": 2.06, "mean_Å": 2.18}, "Ti": {"count": 5, "shortest_Å": 2.85, "mean_Å": 2.96}}, "charge_e": 1.17, "volume_Å³": 10.4, "moment_μB": 0.0}, "jump_Å": 2.03, "neighbours_left_behind": 7, "other_atoms_that_moved_over_1_Å": [], "band": [[0.0, 0.0], [0.1, 0.08], [0.2, 0.01], [0.2, 0.04], [0.3, 0.04], [0.7, 0.21], [1.2, 0.34], [1.8, 0.44], [2.0, 0.34], [2.0, 0.49], [2.0, 0.49]], "band's_warnings": ["neb_end_point"], "moved_with_spin": false, "rise_in_the_cell's_pressure_from_start_to_top_GPa": 0.63, "estimated_change_at_a_relaxed_volume_eV": {"barrier": -0.04}}, "notes_on_the_results": {"doubts": ["The motion across the top is chiefly that of other atoms, so the barrier of the hopping atom's own step may differ.", "The end lies under 0.05 eV below the top, on the band or in the single points, so the guest may fall straight back."]}}, {"hop": 3, "cell": 2, "between_sites_of": "Ti", "no_binding": "The guest's places with and without the vacancy are 1.3 Å apart, so the difference between two sites might count as binding.", "doubts": ["At the start, the guest lies over 1 Å from its place in the hop of the host's own atom.", "Some of these results are doubtful; see the notes after them."], "barrier_eV": {"r²SCAN": 0.21, "PBEsol": 0.27, "RPBE": 0.27}, "end_over_start_eV": {"r²SCAN": 0.17, "PBEsol": 0.23, "RPBE": 0.28}, "substitution_energy_eV": {"r²SCAN": 3.46, "PBEsol": 3.71, "RPBE": 3.3}, "barrier_of_the_host's_own_atom_eV": {"r²SCAN": 0.81, "PBEsol": 0.87, "RPBE": 0.83}, "vacancy's_formation_energy_with_no_guest_eV": {"r²SCAN": 4.2, "PBEsol": 4.57, "RPBE": 3.5}, "log10_of_the_hop's_rate_per_s": {"100 °C": {"r²SCAN": 10.0, "PBEsol": 9.3, "RPBE": 9.2, "spread": 0.8}, "400 °C": {"r²SCAN": 11.5, "PBEsol": 11.2, "RPBE": 11.1, "spread": 0.4}}, "in_r²SCAN": {"with_no_vacancy": {"distance_from_the_site_Å": 0.3, "neighbours": {"C": {"count": 1, "shortest_Å": 2.09, "mean_Å": 2.09}, "N": {"count": 3, "shortest_Å": 1.97, "mean_Å": 2.08}, "Ti": {"count": 8, "shortest_Å": 2.65, "mean_Å": 2.89}}, "charge_e": 0.9, "volume_Å³": 10.0, "moment_μB": 0.0}, "at_the_start": {"neighbours": {"C": {"count": 1, "shortest_Å": 2.04, "mean_Å": 2.04}, "N": {"count": 2, "shortest_Å": 2.02, "mean_Å": 2.04}, "Ti": {"count": 5, "shortest_Å": 2.75, "mean_Å": 2.89}}, "charge_e": 0.86, "volume_Å³": 12.3, "moment_μB": 0.0, "atoms_near": "N 0.32 1.33 1.48; C 1.12 -1.25 -1.17; N -1.87 0.85 -0.22; N 0.29 -1.55 1.85; Ti -0.74 -0.01 2.64; N 1.87 -1.97 -0.43; Ti 0.99 0.09 -2.66; Ti -1.25 2.37 1.04; Ti -1.93 0.57 -2.21; Ti 0.07 -2.99 0.36; N -1.82 -2.26 0.96; Ti 2.10 2.11 1.38; N -0.24 1.79 -2.74; C -2.25 -1.42 1.95; N -2.45 -1.43 -1.69; Ti -3.23 0.24 0.98; N 3.38 1.00 0.38; Ti 1.04 2.92 -1.81"}, "at_the_top": {"neighbours": {"C": {"count": 1, "shortest_Å": 2.0, "mean_Å": 2.0}, "N": {"count": 3, "shortest_Å": 1.94, "mean_Å": 2.17}, "Ti": {"count": 4, "shortest_Å": 2.77, "mean_Å": 2.91}}, "charge_e": 0.96, "volume_Å³": 12.3, "moment_μB": 0.0, "atoms_near": "N -0.59 1.41 1.19; C 0.21 -1.28 -1.52; N -0.54 -1.48 1.54; N 1.00 -2.00 -0.79; N 2.34 0.97 0.09; Ti 1.20 2.22 1.14; Ti -1.67 0.04 2.32; Ti 0.09 0.14 -2.93; Ti -0.83 -2.95 0.07; N -2.97 1.02 -0.53; Ti -2.20 2.39 0.70; C 1.88 -0.07 2.83; N 1.50 1.57 -2.66; C 2.62 -0.83 2.05; N -2.68 -2.22 0.68; Ti 0.72 -2.04 2.84"}, "moving_most_across_the_top": "the guest", "at_the_end": {"neighbours": {"C": {"count": 1, "shortest_Å": 2.05, "mean_Å": 2.05}, "N": {"count": 4, "shortest_Å": 2.01, "mean_Å": 2.16}, "Ti": {"count": 4, "shortest_Å": 2.65, "mean_Å": 2.96}}, "charge_e": 1.07, "volume_Å³": 11.3, "moment_μB": 0.0}, "jump_Å": 1.33, "neighbours_left_behind": 3, "other_atoms_that_moved_over_1_Å": [], "band": [[0.0, 0.0], [0.2, 0.04], [0.4, 0.12], [0.6, 0.19], [0.8, 0.21], [0.9, 0.22], [1.1, 0.2], [1.3, 0.18]], "moved_with_spin": false, "rise_in_the_cell's_pressure_from_start_to_top_GPa": -0.14, "estimated_change_at_a_relaxed_volume_eV": {"barrier": 0.01}}, "notes_on_the_results": {"doubts": ["The end lies under 0.05 eV below the top, on the band or in the single points, so the guest may fall straight back."]}}, {"hop": 4, "cell": 3, "between_sites_of": "Ti", "left_the_site": "With no vacancy beside it, the guest slid 1.0 Å off the site.", "doubts": ["At the start, the guest lies over 1 Å from its place in the hop of the host's own atom."], "barrier_eV": {"r²SCAN": 0.64, "PBEsol": 0.57, "RPBE": 0.64}, "end_over_start_eV": {"r²SCAN": -0.1, "PBEsol": -0.17, "RPBE": -0.02}, "substitution_energy_eV": {"r²SCAN": 3.54, "PBEsol": 3.62, "RPBE": 3.3}, "binding_to_the_vacancy_eV": {"r²SCAN": 0.18, "PBEsol": 0.2, "RPBE": 0.14}, "activation_over_the_host's_own_atom_eV": {"r²SCAN": -0.83, "PBEsol": -0.78, "RPBE": -0.75}, "barrier_of_the_host's_own_atom_eV": {"r²SCAN": 1.29, "PBEsol": 1.15, "RPBE": 1.25}, "vacancy's_formation_energy_with_no_guest_eV": {"r²SCAN": 3.02, "PBEsol": 3.43, "RPBE": 2.49}, "log10_of_the_hop's_rate_per_s": {"100 °C": {"r²SCAN": 4.2, "PBEsol": 5.2, "RPBE": 4.3, "spread": 1.0}, "400 °C": {"r²SCAN": 8.3, "PBEsol": 8.9, "RPBE": 8.4, "spread": 0.6}}, "in_r²SCAN": {"with_no_vacancy": {"distance_from_the_site_Å": 1.0, "neighbours": {"C": {"count": 2, "shortest_Å": 1.95, "mean_Å": 1.96}, "N": {"count": 1, "shortest_Å": 1.91, "mean_Å": 1.91}, "Ti": {"count": 6, "shortest_Å": 2.74, "mean_Å": 2.95}}, "charge_e": 0.91, "volume_Å³": 11.2, "moment_μB": 0.0}, "at_the_start": {"neighbours": {"C": {"count": 2, "shortest_Å": 1.93, "mean_Å": 1.94}, "N": {"count": 1, "shortest_Å": 1.87, "mean_Å": 1.87}, "Ti": {"count": 6, "shortest_Å": 2.77, "mean_Å": 2.93}}, "charge_e": 0.93, "volume_Å³": 11.1, "moment_μB": 0.0, "atoms_near": "N -1.58 0.98 -0.24; C 1.79 0.08 0.72; C -0.39 -1.35 -1.35; N 2.56 -0.26 -0.36; Ti -2.05 0.43 1.81; Ti -2.48 -0.65 -1.21; Ti 1.14 1.39 2.20; Ti 1.57 -2.08 -1.18; N 0.78 2.70 0.63; C -0.20 -1.12 -2.68; N 1.21 1.81 -1.93; N -0.42 0.41 2.97; Ti 2.37 1.88 -0.36; N -2.99 -0.91 0.59; Ti -0.21 2.91 -1.37; N -1.21 -2.27 2.01"}, "at_the_top": {"neighbours": {"C": {"count": 2, "shortest_Å": 1.98, "mean_Å": 2.14}, "N": {"count": 3, "shortest_Å": 1.85, "mean_Å": 2.18}, "Ti": {"count": 5, "shortest_Å": 2.73, "mean_Å": 2.99}}, "charge_e": 1.09, "volume_Å³": 11.1, "moment_μB": 0.0}, "moving_most_across_the_top": "the guest", "at_the_end": {"neighbours": {"N": {"count": 4, "shortest_Å": 1.88, "mean_Å": 2.08}, "Ti": {"count": 7, "shortest_Å": 2.71, "mean_Å": 3.01}}, "charge_e": 1.11, "volume_Å³": 10.2, "moment_μB": 0.0}, "jump_Å": 3.56, "neighbours_left_behind": 7, "other_atoms_that_moved_over_1_Å": [], "band": [[0.0, 0.0], [0.1, 0.14], [0.4, 0.28], [1.1, 0.41], [2.1, 0.62], [3.2, 0.28], [3.5, 0.09], [3.6, -0.1]], "band's_warnings": ["neb_electronic_states"], "other_bands'_tops_eV": ["0.71"], "moved_with_spin": false, "rise_in_the_cell's_pressure_from_start_to_top_GPa": 0.04, "estimated_change_at_a_relaxed_volume_eV": {"barrier": 0.0}}}], "run_times": ["r²SCAN relaxations and elastic bands in our DFT code, for a hop into a vacancy, 4 runs (119 atoms): 29 to 48 s each on one H200.", "searches for lower electronic states, and single points in r²SCAN, PBEsol and RPBE, in our DFT code, 7 runs (119 to 120 atoms): 31 to 98 s each on one H200.", "a search for paths on the learned potential PET-MAD-S 1.6, 4 runs (119 atoms): 309 to 563 s each on 4 vCPUs (Intel Xeon).", "r²SCAN relaxations and elastic bands in our DFT code, for a hop into a vacancy, 4 runs (119 atoms): 181 to 1,644 s each on 16 vCPUs (AMD EPYC, AMD EPYC 9755, Intel Xeon 6975P-C).", "searches for lower electronic states, and single points in r²SCAN, PBEsol and RPBE, in our DFT code, 8 runs (119 to 120 atoms): 569 to 5,014 s each on 16 vCPUs (AMD EPYC, AMD EPYC 9755, Intel Xeon).", "r²SCAN relaxations in our DFT code, of a guest on the host's site, 4 runs (120 atoms): 125 to 166 s each on 8 vCPUs (AMD EPYC).", "r²SCAN relaxation of an element's crystal in our DFT code, 2 runs (2 atoms): 9 to 12 s each on 8 vCPUs (AMD EPYC).", "PBEsol relaxation of an element's crystal in our DFT code, 2 runs (2 atoms): 6 to 8 s each on 8 vCPUs (AMD EPYC).", "RPBE relaxation of an element's crystal in our DFT code, 2 runs (2 atoms): 7 to 8 s each on 8 vCPUs (AMD EPYC)."]}